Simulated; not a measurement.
{"formula": "Cs2Hg3ZnF12", "space_group": "R-3m", "property": "magnetic ground state among collinear orders", "method": {"name": "r²SCAN", "program": "dft", "known_error": "On oxides and halides that come out as metals without a U in our tests, it told rightly whether a magnet has a net moment or is an antiferromagnet in 25 of 44, and gave moments to 32 of 38 that have no magnetic order. Its competing phases and elements may have used any of our builds. Put on one zero, their energies agreed within 0.13 meV per atom in nine of ten, but about one magnetic run in fifty ended in another state."}, "notes": ["The moments are spins alone, and a site's is that within a sphere whose radius is about 0.4 of its atom's shortest bond.", "A label such as F1 counts that element's sites, in the structure's order.", "The values with spin–orbit coupling rest on a further run, with no atom moved and the spins started along c. All the others leave it out.", "Without a U, r²SCAN can turn an insulating oxide or halide with moments into a metal.", "r²SCAN can give a metal moments that are too large, or that the real one lacks, and can choose the wrong order."], "caution": "Some of these results are doubtful; see the notes after them.", "values": {"magnetic_order": "antiferromagnetic", "kind_of_order_is_decided_in_this_method": false, "net_moment_μB_per_formula_unit": 0.0, "site_moments_μB": {"Hg": [0.16, -0.16], "F1": [0.06, -0.06], "F2": [0.1, -0.1]}, "with_spin_orbit": {"sizes_of_spin_moments_μB": {"Hg": 0.15}}, "without_it_on_the_same_k_points": {"sizes_of_spin_moments_μB": {"Hg": 0.16}}, "list_of_orders": [{"order": "the ground state's order (spins opposed in all of the Hg–Hg pairs at 6.68 Å)", "energy_meV_per_magnetic_atom": -0.4}, {"order": "parallel spins", "energy_meV_per_magnetic_atom": 0}, {"order": "no moments", "energy_meV_per_magnetic_atom": 16.6}]}, "structure": {"cell": {"a": 7.963, "c": 18.746}, "sites": [["Cs", "6c", 0, 0, 0.3571], ["Hg", "9d", 0.5, 0, 0.5], ["Zn", "3a", 0, 0, 0], ["F", "18h", 0.1194, 0.8806, 0.9429], ["F", "18h", 0.1327, 0.8673, 0.2069]], "relaxed_in": "r²SCAN", "starting_structure": "a calculated one from the Alexandria database"}, "ground_state": {"method": "r²SCAN", "program": "dft", "energy_above_hull_meV_per_atom": 35}, "notes_on_the_results": {"notes": ["By their coarse meshes of k-points, the list's energies can be several meV off.", "The magnetic order is undecided, since the lowest states are too close to rank with confidence. One of them has a net moment of 1.9 μB per formula unit, and the values are for another. Spins are parallel out to 3.98 Å, and opposed in all of the Hg–Hg pairs at 6.66 Å and in none at 6.90 Å. The spins form alternating (001) layers, 6.2 Å apart.", "This is the lowest state found from seven collinear starts. The list's distances and energies, per Hg, are from rougher runs with fewer k-points, on the structure relaxed from parallel spins. With the two compared states relaxed and with the full k-points, this state lies 3.9 meV per Hg below parallel spins.", "The ground state's Fermi level lies about 0.3 eV below a gap of about 2.7 eV, with 4 holes between them for every 36 atoms."]}}